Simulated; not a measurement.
{"formula": "K2TlSbCl6", "space_group": "R3", "property": "Bader charges", "method": {"name": "r²SCAN+rVV10, with Bader's analysis of the density", "program": "our DFT code", "known_error": "In our tests on over 100 crystals, our DFT code's and VASP's mean charges of an element differed by 0.01 e in the median, and by about 0.3 e at most, in perchlorates, where our DFT code's match a calculation with all the electrons."}, "notes": ["A Bader charge is not an oxidation state: in a salt it's usually smaller, and in an alloy it also counts how the atoms share the space.", "Our own script averages the atoms' charges, and gives any maximum of the density on a bond between two like atoms of a non-metal or metalloid to those atoms.", "The values leave out spin–orbit coupling.", "The remaining notes are on the crystal's structure and ground state.", "Without spin–orbit coupling, the gap in r²SCAN+rVV10 of a halide of Tl or Pb is typically about 10% too narrow.", "With spin–orbit coupling a gap in r²SCAN+rVV10 is usually too narrow, so it needn't be nearer the real one than the gap without."], "values": {"mean_charges_e": {"K": 0.87, "Tl": 0.75, "Sb": 1.7, "Cl": -0.7}, "mean_basin_volumes_Å3": {"K": 21.8, "Tl": 31.6, "Sb": 19.1, "Cl": 35.6}}, "structure": {"cell": {"a": 7.738, "c": 18.75}, "sites": [["K", "3a", 0, 0, 0], ["K", "3a", 0, 0, 0.486], ["Tl", "3a", 0, 0, 0.2141], ["Sb", "3a", 0, 0, 0.7046], ["Cl", "9b", 0.0051, 0.388, 0.4437], ["Cl", "9b", 0.0775, 0.6827, 0.2854]], "relaxed_in": "r²SCAN+rVV10", "starting_structure": "a calculated one from the Alexandria database"}, "ground_state": {"method": "r²SCAN+rVV10", "program": "our DFT code", "energy_above_hull_meV_per_atom": 48, "magnetic_order": "none"}, "notes_on_the_results": {"notes": ["The basins leave out 5% of the cell, where the density is under 0.001 electrons per bohr³."]}, "run_times": {"this_property": ["Our DFT code, r²SCAN+rVV10 single point with Bader charges (10 atoms, 5×5×5 k-mesh): 42 s on 4 vCPUs (Intel Xeon)."]}}